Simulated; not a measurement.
{"formula": "Li4Mn3V(PO4)4", "space_group": "Pm", "property": "band gap and magnetic moments under pressure", "method": {"name": "r²SCAN+U (U = 1.7 eV on Mn and 1 eV on V), from cells of slightly less and more volume with the shape and atoms relaxed, at 0 K", "program": "dft", "known_error": "In our tests of r²SCAN on nine mostly stiff crystals without moments, the gap's dE/d ln V was on average 1.0 eV from the measured one and its dE/dP 7 meV per GPa, though a soft crystal's error per GPa can be many times that, and those tests say nothing of a magnet's slopes."}, "notes": ["The remaining notes are on the crystal's structure and ground state.", "In our tests on oxides, the gap in r²SCAN with a U missed measured ones by 0.5 eV on average, and was about as often too wide as too narrow.", "r²SCAN+U can choose the wrong magnetic order, or give one to a crystal that really has none."], "caution": "The crystal's structure or ground state is in some doubt; see the notes after the results.", "values": {"gap_slope_with_pressure_meV_per_GPa": 18.0, "gap_slope_with_log_volume_eV": -1.68, "least_direct_gap_slope_with_log_volume_eV": -1.59, "log_moment_slope_with_log_volume": 0.05, "hydrostatic_bulk_modulus_GPa": 93.2}, "structure": {"cell": {"a": 4.721, "b": 6.085, "c": 10.415, "beta": 89.95}, "sites": [["Li", "2c", 0, 0.2485, 0], ["Li", "2c", 0.4992, 0.2521, 0.4983], ["Mn", "1a", 0.0286, 0, 0.7187], ["Mn", "1a", 0.4699, 0, 0.2219], ["Mn", "1b", 0.527, 0.5, 0.78], ["V", "1b", 0.9753, 0.5, 0.2766], ["P", "1a", 0.5894, 0, 0.9101], ["P", "1a", 0.9068, 0, 0.4101], ["P", "1b", 0.0881, 0.5, 0.5892], ["P", "1b", 0.4074, 0.5, 0.0936], ["O", "1a", 0.2296, 0, 0.4065], ["O", "1a", 0.2664, 0, 0.9064], ["O", "1a", 0.7116, 0, 0.0474], ["O", "1a", 0.783, 0, 0.5472], ["O", "1b", 0.2099, 0.5, 0.4518], ["O", "1b", 0.2871, 0.5, 0.9562], ["O", "1b", 0.73, 0.5, 0.0978], ["O", "1b", 0.7656, 0.5, 0.5945], ["O", "2c", 0.222, 0.2989, 0.6592], ["O", "2c", 0.2712, 0.2988, 0.1633], ["O", "2c", 0.7223, 0.2017, 0.8407], ["O", "2c", 0.7741, 0.2024, 0.341]], "relaxed_in": "r²SCAN+U (U = 1.7 eV on Mn and 1 eV on V)", "starting_structure": "a calculated one from the Materials Project"}, "ground_state": {"method": "r²SCAN+U", "program": "dft", "energy_above_hull_meV_per_atom": 4, "band_gap_eV": 2.72, "magnetic_order": "ferrimagnetic", "kind_of_order_is_decided_in_this_method": false}, "notes_on_the_results": {"notes": ["With 2% less and more volume (steps of 0.02 in ln V), and the shape and atoms relaxed, in the same magnetic order, the pressure changes by +1.95 and −1.78 GPa, which is a bulk modulus of 93.2 GPa. Each 1% of volume changes a by 0.33%, b by 0.30% and c by 0.37%, and the angles too.", "The r²SCAN+U gap changes by +34 meV when squeezed and by −33 meV when stretched, so dE/d ln V is −1.68 eV and dE/dP is 18.0 meV per GPa.", "The least direct gap changes by +32 meV when squeezed and by −32 meV when stretched, so its dE/d ln V is −1.59 eV and its dE/dP is 17.1 meV per GPa.", "The integral of the spin density's size, which is 0.63 μB per atom, changes by −0.10% when squeezed and by +0.10% when stretched, so d ln m/d ln V is 0.05. The net moment doesn't change.", "The remaining notes are on the crystal's structure and ground state.", "The magnetic order is undecided, since the lowest states are too close to rank with confidence."]}, "run_times": {"this_property": ["r²SCAN+U relaxation in a fixed cell, 7 runs (28 atoms, 120 k-points, spin-polarised): from 46 s (2 steps) to 2.3 min (5 steps) on 16 vCPUs, summing to 11 min.", "r²SCAN+U single point with band energies, 3 runs (28 atoms, 120 k-points, spin-polarised): from 45 s to 77 s (both of those: bands at 62 k-points) on 16 vCPUs (Intel Xeon), summing to 3.1 min.", "Together these used 3.7 vCPU-hours."]}}